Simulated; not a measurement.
{"formula": "BiMgF5", "space_group": "P2_1/c", "property": "electric field gradients and quadrupole couplings", "method": {"name": "r²SCAN", "program": "dft", "known_error": "In our tests on 74 crystals, 83 quadrupole couplings of various elements lay typically 10% from the measured ones, and within 25% four times in five, though small ones can be far off."}, "notes": ["The gradients are for atoms at rest. Vzz is the tensor's principal value of largest size. A coupling is the size of eQVzz/h, for the isotope's tabulated quadrupole moment Q (Stone, IAEA, INDC(NDS)-0833, 2021, and for Bi arXiv:2503.19488). A site's number counts its element's sites in the structure's order. The gradients are calculated with harder PAW data than usual, which can change the gradients at elements other than Bi by about a tenth.", "Spin–orbit coupling is left out, which can move the gradients at and beside Bi. In our tests it moved some heavy elements' by next to nothing, and Bi's in Bi₂Se₃ by over half.", "The remaining notes are on the crystal's structure and ground state.", "Without spin–orbit coupling, the gap in r²SCAN of a compound of Pb, Bi or Po can be far wider than the real one, as it is in PbTe and Bi₂Te₃.", "With spin–orbit coupling a gap in r²SCAN is usually too narrow, so it needn't be nearer the real one than the gap without."], "caution": "Some of these results are doubtful; see the notes after them.", "structure": {"cell": {"a": 4.926, "b": 9.807, "c": 8.153, "beta": 95.11}, "sites": [["Bi", "4e", 0.0495, 0.2406, 0.3997], ["Mg", "4e", 0.4518, 0.508, 0.3065], ["F", "4e", 0.1298, 0.6292, 0.3277], ["F", "4e", 0.2299, 0.1483, 0.6998], ["F", "4e", 0.234, 0.6071, 0.7003], ["F", "4e", 0.3455, 0.1028, 0.0027], ["F", "4e", 0.443, 0.1257, 0.3679]], "relaxed_in": "r²SCAN", "starting_structure": "a calculated one from the Alexandria database"}, "values": {"sites": {"Bi": {"Vzz_1e21_V_per_m2": -19.8, "asymmetry": 0.65, "Vzz_axis": "at 45° to its shortest bond (to F)", "isotope": "209Bi", "quadrupole_coupling_size_MHz": 202, "highest_NQR_line_MHz": 32.5}, "Mg": {"Vzz_1e21_V_per_m2": 1.11, "asymmetry": 0.55, "isotope": "25Mg", "quadrupole_coupling_size_MHz": 5.35, "highest_NQR_line_MHz": 1.53}, "F1": {"Vzz_1e21_V_per_m2": -6.05, "asymmetry": 0.69}, "F2": {"Vzz_1e21_V_per_m2": 7.96, "asymmetry": 0.94}, "F3": {"Vzz_1e21_V_per_m2": 9.34, "asymmetry": 0.11}, "F4": {"Vzz_1e21_V_per_m2": 7.21, "asymmetry": 0.7}, "F5": {"Vzz_1e21_V_per_m2": 7.14, "asymmetry": 0.47}}}, "ground_state": {"method": "r²SCAN", "program": "dft", "energy_above_hull_meV_per_atom": 69, "magnetic_order": "none"}, "notes_on_the_results": {"notes": ["By Löwdin's projections, Bi's p orbital along the axis of Vzz holds 0.46 electrons, and the two across it 0.40 each on average. These counts move charge from anions to cations, so they compare only between sites with like neighbours, and to about 0.03 electron. In our tests an imbalance of under 0.2 electron followed the gradient poorly.", "Where the asymmetry is near 1, Vzz's sign and axis say little.", "The remaining notes are on the crystal's structure and ground state.", "Another structure of this formula, one from the Materials Project in space group C2/c, lies 8 meV per atom below the crystal."]}, "run_times": {"this_property": ["r²SCAN single point with electric field gradients (28 atoms, 108 k-points, 800 eV cutoff): 39 s on 16 vCPUs (Intel Xeon).", "r²SCAN single point (28 atoms, 108 k-points): 16 s on 16 vCPUs (AMD EPYC).", "Together these used 15 vCPU-minutes."]}}